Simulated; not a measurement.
{"formula": "K2B4O7", "space_group": "P-1", "property": "band gap under pressure", "method": {"name": "r²SCAN, from cells of slightly less and more volume with the shape and atoms relaxed, at 0 K", "program": "dft", "known_error": "In our tests of r²SCAN on nine mostly stiff crystals without moments, the gap's dE/d ln V was on average 1.0 eV from the measured one and its dE/dP 7 meV per GPa, though a soft crystal's error per GPa can be many times that."}, "notes": ["The remaining notes are on the crystal's structure and ground state.", "The gap in r²SCAN is typically 20 to 30% too narrow, by our tests."], "structure": {"cell": {"a": 6.5, "b": 9.599, "c": 10.398, "alpha": 89.38, "beta": 77.34, "gamma": 78.8}, "sites": [["K", "2i", 0.1293, 0.1254, 0.0414], ["K", "2i", 0.1628, 0.5226, 0.1275], ["K", "2i", 0.2474, 1.0035, 0.4053], ["K", "2i", 0.2897, 0.6268, 0.5027], ["B", "2i", 0.0492, 0.1536, 0.7313], ["B", "2i", 0.1684, 0.3006, 0.5461], ["B", "2i", 0.3094, 0.9104, 0.7295], ["B", "2i", 0.3141, 0.3128, 0.7484], ["B", "2i", 0.3672, 0.8084, 0.1577], ["B", "2i", 0.3756, 0.5556, 0.8126], ["B", "2i", 0.3841, 0.2986, 0.3148], ["B", "2i", 0.4437, 0.7775, 0.9059], ["O", "2i", 0.0124, 0.2292, 0.6093], ["O", "2i", 0.1523, 0.8693, 0.1822], ["O", "2i", 0.1555, 0.231, 0.8044], ["O", "2i", 0.1755, 0.0111, 0.677], ["O", "2i", 0.1807, 0.321, 0.4135], ["O", "2i", 0.2689, 0.4454, 0.8312], ["O", "2i", 0.3006, 0.9021, 0.8619], ["O", "2i", 0.3006, 0.3515, 0.6104], ["O", "2i", 0.3286, 0.6552, 0.9138], ["O", "2i", 0.3516, 0.2554, 0.19], ["O", "2i", 0.4557, 0.8148, 0.6395], ["O", "2i", 0.4601, 0.763, 0.2611], ["O", "2i", 0.4729, 0.4326, 0.3006], ["O", "2i", 0.4886, 0.8026, 0.0326]], "relaxed_in": "r²SCAN", "starting_structure": "a measured one from the Crystallography Open Database"}, "values": {"gap_slope_with_pressure_meV_per_GPa": 105, "gap_slope_with_log_volume_eV": -4.85, "least_direct_gap_slope_with_log_volume_eV": -4.85, "hydrostatic_bulk_modulus_GPa": 46.2}, "ground_state": {"method": "r²SCAN", "program": "dft", "energy_above_hull_meV_per_atom": 0, "band_gap_eV": 5.51, "magnetic_order": "none"}, "notes_on_the_results": {"notes": ["With 2% less and more volume (steps of 0.02 in ln V), and the shape and atoms relaxed, the pressure changes by +0.96 and −0.89 GPa, which is a bulk modulus of 46.2 GPa. Each 1% of volume changes a by 0.24%, b by 0.49% and c by 0.24%, and the angles too.", "The r²SCAN gap changes by +95 meV when squeezed and by −99 meV when stretched, so dE/d ln V is −4.85 eV and dE/dP is 104.9 meV per GPa.", "The least direct gap changes by +95 meV when squeezed and by −99 meV when stretched, so its dE/d ln V is −4.85 eV and its dE/dP is 105.0 meV per GPa."]}, "run_times": {"this_property": ["r²SCAN relaxation in a fixed cell, 11 runs (52 atoms, 72 k-points): from 46 s to 2.2 min (both of those: 6 steps) on 16 vCPUs, summing to 16 min.", "r²SCAN single point with band energies, 3 runs (52 atoms, 18 k-points, bands at 37 k-points): 12 to 31 s each on 16 vCPUs, summing to 74 s.", "Together these used 4.6 vCPU-hours."]}}